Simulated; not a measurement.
{"material": "AlN with Fe on 25% of the cation sites, stress-free", "series": ["AlN with 12 X on cation sites, in a cell of 48 formula units, stress-free: the element X changes", "AlN with n Fe on cation sites, in a cell of 48 formula units, stress-free: the number n changes"], "method": "Plane-wave PAW DFT in our DFT code, with static nuclei, in a neutral periodic cell of 48 formula units, Al36Fe12N48. Structures were searched with the learned potential PET-MAD, which also proposed the steps, and relaxed on r²SCAN+rVV10's forces at the k-point (¼, ¼, ¼). Values in r²SCAN, PBEsol and LDA are each relaxed again in that functional, on its own lattice, and HSE06's are single points on the r²SCAN+rVV10 structures. Energies, gaps and charges are taken on four k-points that include Γ, after a search for lower electronic states, which also tries spin in the main method, and in the others if the gap is narrow. A gap is between the last filled and the first empty level there, a defect's included. The smooth cutoff is centred at 570 eV, or 510 eV in HSE06. The cell's size and c/a are free, and it keeps its hexagonal shape. The cations are in one fixed quasi-random arrangement. The moments of Fe start high and parallel, and there is no Hubbard U. The search for lower states seldom changes that order, though opposed moments can lie lower, and by unlike amounts in different structures. Coordinations are Hoppe's effective ones, with their weighted bond lengths. The dopants' and vacancies' sites aren't searched again in the reversed state, so it can differ in energy. Uniform reversal is a climbing elastic band on which the columns of atoms along c are held in step. The atoms are otherwise free. A barrier is its top over the starting state. That top wasn't tested for a second unstable direction, so a lower way may lie beside it. The polarisation is half the charge that a reversal moves along c, by Berry phases. Those phases, and the images' and the reversed state's energies, are at (¼, ¼, ¼). The steepest slope is the field along c at which the band's own path would run downhill throughout. Nothing is relaxed in a field, so it only estimates the intrinsic coercive field. Real films switch by nuclei and moving walls, at lower fields. The free path holds no atoms, and its barrier depends on the cell's size. It was searched with PET-MAD, on which its way between the saddles rests. The other methods have only the saddle that is highest in the main one.", "known_errors": ["The checks against measurements give mean differences, for r²SCAN+rVV10 unless another method is named. Our marks were set beforehand. A value's is in brackets, and changes between compositions or stresses have to be within 50% of their size, with 80% going the right way.", "The polarisation, against the remanent one of AlScN, AlBN, AlYN, AlGdN, GaScN and ZnMgO films: 7% off on 15 values (mark 10%); the changes are 37% off; 6 of 6 go the right way. This met our marks.", "The steepest slope of a uniform reversal's energy against its polarisation, in stress-free cells, against alloy films' coercive fields: 4.0 times as large on 9 values (mark 50%). This missed our marks. In clamped AlScN it's 6 times. Films switch by nuclei and moving walls.", "That slope's relative changes, against those of coercive fields: the changes are 39% off; 12 of 14 go the right way. This met our marks.", "Barriers have no measured values. Other dopants weren't checked, nor the effects of vacancies.", "VASP's r²SCAN+rVV10 differs by 1% on 6 barriers (of 228 meV per formula unit on average).", "In undoped crystals, on 24 barriers (of 409 meV per formula unit on average), the differences from the RPA are 3% for r²SCAN+rVV10, 4% for r²SCAN, 8% for PBEsol, 4% for LDA and 2% for HSE06.", "The free path is searched twice, the second time harder, and the lower sound one is kept. ", "Our DFT code warns that the Berry phases' mesh is coarse, but 2×2×4 k-points changed 7 polarisations by 0.2% at most.", "Another quasi-random arrangement of the dopants changed 12 uniform barriers by 4% on average, and 19 meV per formula unit at most."], "doubts": ["Some of these results are doubtful; see the notes after them."], "starting_state": {"r²SCAN+rVV10": {"a_A": 3.14, "c_A": 5.023, "c_over_a": 1.6, "mean_u": 0.3818, "least_and_most_buckling_of_a_column_A": [0.52, 0.63], "volume_per_cation_site_A3": 21.44, "by_element": {"Al": {"coordination": 4.0, "bond_A": 1.891, "bader_charge_e": 2.5}, "Fe": {"coordination": 4.0, "bond_A": 1.968, "bader_charge_e": 1.54}, "N": {"coordination": 4.0, "bond_A": 1.908, "bader_charge_e": -2.26}}, "moment_muB": 60.0}, "gap_eV": {"r²SCAN+rVV10": 0.59, "HSE06": 2.04}}, "uniform_reversal": {"by the layered hexagonal structure": {"motion": "Each buckled layer flattens, and buckles the other way.", "polarisation_uC_per_cm2": {"r²SCAN+rVV10": 124.1, "r²SCAN": 123.9}, "no_polarisation": {"PBEsol": "The gap falls under 0.15 eV on this route."}, "steepest_slope_as_a_field_there_and_back_MV_per_cm": {"r²SCAN+rVV10": [28.0, 27.7], "r²SCAN": [28.7, 28.4]}, "r²SCAN+rVV10": {"anions'_mean_travel_against_the_cations_A": 1.187, "effective_charge_of_an_anion_over_that_travel_e": -2.8, "images": {"charge_switched_uC_per_cm2": [0.0, 7.3, 17.9, 33.5, 53.8, 80.8, 126.5, 168.7, 195.0, 215.0, 230.7, 241.0, 248.3], "largest_force_left_eV_per_A": 0.06}}, "top": {"r²SCAN+rVV10": {"a_A": 3.295, "c_A": 4.324, "c_over_a": 1.313, "mean_u": 0.5378, "least_and_most_buckling_of_a_column_A": [-0.17, -0.14], "volume_per_cation_site_A3": 20.32, "by_element": {"Al": {"coordination": 4.2, "bond_A": 1.922, "bader_charge_e": 2.52}, "Fe": {"coordination": 4.3, "bond_A": 1.996, "bader_charge_e": 1.52}, "N": {"coordination": 4.2, "bond_A": 1.938, "bader_charge_e": -2.27}}, "moment_muB": 56.0}, "gap_eV": {"r²SCAN+rVV10": 0.29, "HSE06": 0.81}}}}, "lowest_free_path_found": {"search": "PET-MAD relaxed 10 paths, towards 1 reversed state. The one that was kept, by its r²SCAN+rVV10 top, began as the route by the layered hexagonal structure, taken by single columns. It has 22 high summits in PET-MAD, of which r²SCAN+rVV10 refined 3.", "r²SCAN+rVV10": {"barrier_eV_per_cell": 4.33, "barrier_over_the_lowest_uniform_one": 0.51, "columns_at_the_top": {"under a fifth of the way": 7, "on their way": 1, "over four fifths of the way": 16}}, "top": {"r²SCAN+rVV10": {"a_A": 3.152, "c_A": 5.088, "c_over_a": 1.614, "mean_u": 0.5446, "least_and_most_buckling_of_a_column_A": [-0.65, 0.64], "volume_per_cation_site_A3": 21.89, "by_element": {"Al": {"coordination": 3.9, "bond_A": 1.886, "bader_charge_e": 2.5}, "Fe": {"coordination": 4.0, "bond_A": 1.966, "bader_charge_e": 1.55}, "N": {"coordination": 3.9, "bond_A": 1.903, "bader_charge_e": -2.26}}, "moment_muB": 60.0}, "gap_eV": {"r²SCAN+rVV10": 0.5, "HSE06": 2.05}}}, "r²SCAN+rVV10_structure_at_the_top_by_the_layered_hexagonal_structure": {"cell_A": [[9.884, 0.0, 0.0], [0.0, 11.413, 0.0], [0.0, 0.0, 8.648]], "fractional_positions": {"Al": "0.9982 0.0029 0.9623; 0.1633 0.2506 0.9607; 0.0001 0.1665 0.2106; 0.1642 0.4142 0.2103; 0.9968 0.0025 0.4586; 0.1625 0.2510 0.4616; 0.9978 0.1665 0.7106; 0.1631 0.4170 0.7119; 0.9994 0.4987 0.9594; 0.9998 0.6669 0.2100; 0.1653 0.9193 0.2117; 0.9978 0.5003 0.4619; 0.1605 0.7527 0.4591; 0.9975 0.6650 0.7106; 0.1598 0.9150 0.7100; 0.3325 0.1687 0.2189; 0.5010 0.4121 0.2128; 0.5042 0.2490 0.4640; 0.3323 0.4974 0.9680; 0.5007 0.7476 0.9661; 0.4992 0.9211 0.2122; 0.5058 0.7522 0.4553; 0.5046 0.9134 0.7091; 0.8355 0.2510 0.9592; 0.6668 0.1658 0.2098; 0.6700 0.0009 0.4598; 0.8335 0.2503 0.4616; 0.6710 0.1648 0.7101; 0.8342 0.4161 0.7112; 0.6680 0.5003 0.9609; 0.8347 0.7499 0.9588; 0.8345 0.9179 0.2112; 0.6698 0.5009 0.4596; 0.8340 0.7507 0.4621; 0.6694 0.6673 0.7123; 0.8350 0.9164 0.7097", "Fe": "0.1673 0.7478 0.9634; 0.3324 0.0016 0.9519; 0.4981 0.2516 0.9565; 0.3320 0.9989 0.4754; 0.3291 0.1653 0.7052; 0.5004 0.4197 0.7085; 0.3323 0.6656 0.2265; 0.3312 0.4997 0.4566; 0.3342 0.6677 0.7025; 0.6697 0.9989 0.9613; 0.8363 0.4144 0.2105; 0.6708 0.6677 0.2089", "N": "0.9996 0.0018 0.2285; 0.1629 0.2503 0.2316; 0.9985 0.1664 0.4803; 0.1593 0.4152 0.4816; 0.9981 0.0014 0.7312; 0.1590 0.2520 0.7297; 0.9988 0.1676 0.9796; 0.1631 0.4156 0.9797; 0.0052 0.5032 0.2307; 0.1594 0.7544 0.2346; 0.9980 0.6657 0.4803; 0.1575 0.9169 0.4808; 0.9988 0.5007 0.7296; 0.1602 0.7509 0.7243; 0.9947 0.6625 0.9794; 0.1610 0.9203 0.9804; 0.3321 0.0003 0.2416; 0.5026 0.2471 0.2367; 0.3318 0.1739 0.4700; 0.5075 0.4155 0.4727; 0.3326 0.9876 0.7195; 0.5071 0.2454 0.7195; 0.3262 0.1700 0.9908; 0.5023 0.4214 0.9851; 0.3320 0.4909 0.2210; 0.5015 0.7564 0.2278; 0.3338 0.6779 0.4676; 0.5077 0.9153 0.4803; 0.3262 0.4989 0.7402; 0.5045 0.7500 0.7334; 0.3385 0.6629 0.9945; 0.4978 0.9124 0.9807; 0.6673 0.9999 0.2330; 0.8339 0.2441 0.2308; 0.6705 0.1652 0.4799; 0.8336 0.4164 0.4844; 0.6687 0.9984 0.7246; 0.8340 0.2498 0.7289; 0.6733 0.1692 0.9792; 0.8340 0.4162 0.9735; 0.6633 0.4977 0.2293; 0.8397 0.7537 0.2312; 0.6680 0.6672 0.4848; 0.8346 0.9167 0.4788; 0.6730 0.5034 0.7307; 0.8349 0.7515 0.7285; 0.6692 0.6672 0.9731; 0.8398 0.9132 0.9808"}}, "notes_on_the_results": {"doubts": ["The search for electronic states lowered the wurtzite phase by 0.91 eV a cell in LDA. The lower energy is used, but the atoms weren't relaxed again in that state.", "In the wurtzite phase our DFT code warned of changed_order and lower_energy_magnetic_state.", "In images of the route by the layered hexagonal structure, our DFT code warned of changed_order, lost_moment, lower_energy_magnetic_state and unconfirmed_state.", "The search for electronic states lowered the top of the route by the layered hexagonal structure by 0.08 eV a cell in LDA. The lower energy is used, but the atoms weren't relaxed again in that state.", "In the top of the route by the layered hexagonal structure our DFT code warned of changed_order, lost_moment, lower_energy_magnetic_state and unconfirmed_state.", "The cell's net moment differs between the top of the route by the layered hexagonal structure and the wurtzite phase, at 56 against 60 μB in r²SCAN+rVV10, 56 against 60 μB in r²SCAN, 39 against 47 μB in PBEsol and 27 against 0 μB in LDA, so the energy between them includes a change of spins.", "In LDA the top of the route by the layered hexagonal structure and the wurtzite phase ended in unlike magnetic orders, so the energy between them can be far from that within either order.", "In LDA no saddle was found near the free path's top, so it has no value there.", "The structure found as the free path's top lies no higher than an end of its path in PBEsol (-1.7 meV per formula unit), so it's no top there, and isn't given as a barrier.", "The search for electronic states lowered the free path's top by 3.09 eV a cell in PBEsol. The lower energy is used, but the atoms weren't relaxed again in that state.", "In the free path's top our DFT code warned of changed_order."]}, "run_times": ["one route's r²SCAN+rVV10 relaxations and elastic bands in our DFT code, with starts and steps from PET-MAD (96 atoms): 2,363 s on 8 vCPUs (AMD EPYC 9755).", "a search for paths with PET-MAD, and its r²SCAN+rVV10 saddles in our DFT code, 2 runs (96 atoms): 2,605 to 7,532 s each on 16 vCPUs (AMD EPYC 9755, Intel Xeon 6975P-C).", "r²SCAN+rVV10 single points in our DFT code, with a search for lower electronic states and Bader charges (96 atoms): 2,325 s on 8 vCPUs (AMD EPYC 9755).", "the phases, bands and saddle relaxed again in r²SCAN, in our DFT code, with steps from PET-MAD (96 atoms): 892 s on 8 vCPUs (AMD EPYC 9755).", "r²SCAN single points in our DFT code, with a search for lower electronic states (96 atoms): 2,337 s on 8 vCPUs (AMD EPYC 9755).", "the phases, bands and saddle relaxed again in PBEsol, in our DFT code, with steps from PET-MAD (96 atoms): 9,425 s on 8 vCPUs (AMD EPYC).", "PBEsol single points in our DFT code, with a search for lower electronic states (96 atoms): 1,433 s on 8 vCPUs (AMD EPYC).", "the phases, bands and saddle relaxed again in LDA, in our DFT code, with steps from PET-MAD (96 atoms): 12,291 s on 8 vCPUs (AMD EPYC 9755).", "LDA single points in our DFT code, with a search for lower electronic states (96 atoms): 776 s on 8 vCPUs (AMD EPYC).", "HSE06 single points in our DFT code, with a search for lower electronic states (96 atoms): 141 s on one H100.", "r²SCAN+rVV10 single points in our DFT code, with a search for lower electronic states and Berry phases (96 atoms): 1,991 s on 8 vCPUs (AMD EPYC 9755).", "r²SCAN single points in our DFT code, with a search for lower electronic states and Berry phases (96 atoms): 2,051 s on 8 vCPUs (AMD EPYC 9755).", "PBEsol single points in our DFT code, with a search for lower electronic states and Berry phases (96 atoms): 1,998 s on 8 vCPUs (AMD EPYC).", "LDA single points in our DFT code, with a search for lower electronic states and Berry phases (96 atoms): 1,765 s on 8 vCPUs (AMD EPYC)."]}